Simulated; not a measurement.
{"formula": "C6H8ClNO2", "space_group": "P-1", "property": "band gap", "method": {"name": "HSE06, without phonons or spin–orbit coupling, but for the values that name the coupling", "program": "dft", "known_error": ""}, "notes": ["HSE06's band edges were sought on its k-mesh, at points where the ground state's bands lie at or near their edges, and where its own levels pointed to a narrower gap. So a place that symmetry doesn't fix is usually taken from those bands, and is only rough.", "Coordinates of k are in the reciprocal axes of the conventional cell."], "values": {"band_gap_eV": 3.96, "gap_type": "indirect", "valence_top_at": "zone-boundary point k = (0, 0.5, 0.5)", "conduction_bottom_at": "near k = (0.48, −0.34, 0.37)", "least_direct_gap_eV": 4.11, "least_direct_gap_at": "zone-boundary point k = (0, 0.5, 0.5)", "band_gap_with_spin_orbit_eV": 3.96}, "structure": {"cell": {"a": 6.612, "b": 7.001, "c": 7.927, "alpha": 74.26, "beta": 68.51, "gamma": 85.46}, "sites": [["C", "2i", 0.2028, 0.3814, 0.3431], ["C", "2i", 0.2258, 0.2792, 0.1941], ["C", "2i", 0.2292, 0.9732, 0.1196], ["C", "2i", 0.2493, 0.3826, 0.0102], ["C", "2i", 0.2526, 0.0703, 0.9372], ["C", "2i", 0.2635, 0.2765, 0.8813], ["H", "2i", 0.0571, 0.4716, 0.3598], ["H", "2i", 0.2065, 0.0071, 0.3742], ["H", "2i", 0.2182, 0.8141, 0.1756], ["H", "2i", 0.2627, 0.986, 0.8383], ["H", "2i", 0.2731, 0.6404, 0.836], ["H", "2i", 0.2813, 0.3562, 0.7386], ["H", "2i", 0.3277, 0.2101, 0.5123], ["H", "2i", 0.342, 0.4834, 0.2964], ["O", "2i", 0.1795, 0.2447, 0.5158], ["O", "2i", 0.2556, 0.581, 0.9708], ["N", "2i", 0.2179, 0.0812, 0.2393], ["Cl", "2i", 0.3257, 0.7609, 0.5666]], "relaxed_in": "r²SCAN+rVV10", "starting_structure": "a measured one from the Crystallography Open Database"}, "ground_state": {"method": "r²SCAN+rVV10", "program": "dft", "energy_above_hull_meV_per_atom": 207, "band_gap_eV": 3.15, "magnetic_order": "none"}, "notes_on_the_results": {"notes": ["Spin–orbit coupling doesn't change the gap in r²SCAN on this structure, and so is taken not to change HSE06's.", "The remaining notes are on the crystal's structure and ground state.", "Its volume ends 6% smaller than in the measured structure from which it began. The calculation leaves out thermal and zero-point expansion."]}, "run_times": {"this_property": ["HSE06 single point with band energies (36 atoms, 18 k-points, bands at 7 k-points): 11 s on 16 vCPUs (AMD EPYC).", "r²SCAN single point, 2 runs (36 atoms): 4 s (36 k-points) and 13 s (144 k-points) on 16 vCPUs (AMD EPYC).", "r²SCAN single point with band energies, 3 runs (36 atoms, 36 k-points): from 8 s (bands at 38 k-points) to 13 s (bands at 140 k-points) on 16 vCPUs (AMD EPYC), summing to 30 s.", "r²SCAN+SOC single point with band energies (36 atoms, 36 k-points, with a search for the band edges over many further k-points): 16 s on 16 vCPUs (Intel Xeon).", "Together these used 20 vCPU-minutes.", "Of these, the runs added for a study of the band edges with spin–orbit coupling (methods run: r²SCAN, r²SCAN+SOC) used 17 vCPU-minutes.", "A calculation may also rest on runs that weren't added for it."]}}